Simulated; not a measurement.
{"formula": "Rb2NbF6", "space_group": "P-3m1", "property": "quasiparticle band gap", "method": {"name": "G₀W₀ from r²SCAN, without phonons or spin–orbit coupling, but for the values that name the coupling", "program": "VASP 6.6.1", "known_error": "We have no test on such magnets, and in our tests on 16 magnetic insulators of 3d metals, G₀W₀ from r²SCAN missed the measured gap, mostly an optical one, by 0.35 eV on average and by 1.1 at worst, and was usually too narrow."}, "notes": ["Whether the gap is direct is judged in the zone of the magnetic cell, which is twice as large as the crystal's primitive cell and folds its bands.", "Excitations within a partly filled d shell can absorb light far below this gap.", "VASP gives the quasiparticle levels, in the ground state's magnetic order, and our own scripts extrapolate them in k-points and basis and interpolate them between k-points.", "The remaining notes are on the crystal's structure and ground state.", "r²SCAN can choose the wrong magnetic order, or give one to a crystal that really has none."], "caution": "Some of these results are doubtful; see the notes after them.", "structure": {"cell": {"a": 6.148, "c": 4.616}, "sites": [["Rb", "2d", "1/3", "2/3", 0.297], ["Nb", "1a", 0, 0, 0], ["F", "6i", 0.1605, 0.8395, 0.7807]], "relaxed_in": "r²SCAN", "starting_structure": "a measured one from the Crystallography Open Database"}, "values": {"band_gap_eV": 4.35, "gap_type": "indirect, but nearly direct", "least_direct_gap_eV": 4.39, "numerical_error_eV": 0.17, "band_gap_with_spin_orbit_eV": 4.27, "band_gap_in_r²SCAN_eV": 0.89, "quasiparticle_weight_at_valence_top": 0.81, "quasiparticle_weight_at_conduction_bottom": 0.8}, "ground_state": {"method": "r²SCAN", "program": "our DFT code", "energy_above_hull_meV_per_atom": 0, "band_gap_eV": 0.89, "magnetic_order": "antiferromagnetic"}, "notes_on_the_results": {"notes": ["Other k-points, in another valley or along a flat band, lie so near an edge in energy that whether the gap is direct is too close to tell.", "By their charge within the atoms' spheres, the states at the top are 63% Nb d and 16% F p, and those at the bottom 65% Nb d and 14% F p. In these runs r²SCAN's own gap is 0.89 eV. The electrons' permittivity ε∞, in the RPA on r²SCAN's orbitals, is 2.1 on the finest mesh. The quasiparticles' weights Z are 0.81 at the top and 0.80 at the bottom.", "Convergence: meshes of 8 and 18 k-points, with the screening and the empty bands cut off at 100 eV, put the two edge states 4.26 eV apart. Extrapolating the mesh changes that by +0.01 eV, and extrapolating the basis by +0.08 eV. These steps are numerical, and only their sum is G₀W₀'s gap. The basis's effect was found on a coarse mesh, in the chemical cell with parallel spins, with cutoffs of up to 370 eV, and carried to these states by a fit on their orbitals. The gap's numerical error is about ±0.17 eV, mostly from the basis.", "With spin–orbit coupling and the spins along c, the gap is 4.27 eV. The shifts are those of like states in self-consistent r²SCAN+U, at the edges' k-points and others near them in energy. That run has a U of 4 eV, starts from the collinear filling of the d orbitals, and tries no other.", "The remaining notes are on the crystal's structure and ground state.", "Learned potentials relaxed some other structures of this formula and put them higher, and DFT didn't calculate them, so one may still be lower."]}, "run_times": {"this_property": ["Our DFT code, r²SCAN single point with band energies (18 atoms, 144 k-points, bands at 3 k-points, spin-polarised): 8 s on 16 vCPUs (AMD EPYC)."]}}